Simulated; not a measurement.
{"formula": "Y3PdZn3Ge2", "space_group": "P-62m", "property": "relaxed structure and formation energy", "method": {"name": "r²SCAN", "program": "dft", "known_error": "On alloys and other crystals with few anions or none in our tests, it missed measured formation enthalpies by 0.05 eV per atom and volumes by 1.5% on average. Its competing phases and elements may have used any of our builds. Put on one zero, their energies agreed within 0.13 meV per atom in nine of ten, but about one magnetic run in fifty ended in another state."}, "notes": ["A learned potential took the relaxation's first steps, and DFT finished it. No distortion of lower symmetry was looked for, except any that an order of spins or orbitals brings, so the crystal may be unstable against one.", "The hull is built from a list of measured and predicted phases of these elements, in the same method. Most of those were relaxed by a learned potential and then loosely by DFT, which in a few left the potential's cell as it was.", "In our tests the cohesive energies of 22 transition metals missed by 0.4 eV per atom on average, and a compound carries its elements' errors in proportion.", "The states at the Fermi level are averaged over about 0.1 eV.", "Our list of phases has no other structure of this formula, so none was compared."], "structure": {"cell": {"a": 6.946, "c": 4.215}, "sites": [["Y", "3f", 0.4143, 0, 0], ["Pd", "1a", 0, 0, 0], ["Zn", "3g", 0.7647, 0, 0.5], ["Ge", "2d", "1/3", "2/3", 0.5]], "relaxed_in": "r²SCAN", "before_relaxation": {"source": "a guess, made by putting other elements into another crystal's structure, and relaxing or resizing it with learned potentials", "space_group": "P-62m", "cell": {"a": 6.934, "c": 4.228}, "sites": [["Y", "3f", 0.4134, 0, 0], ["Pd", "1a", 0, 0, 0], ["Zn", "3g", 0.7659, 0, 0.5], ["Ge", "2d", "1/3", "2/3", 0.5]]}}, "values": {"formation_energy_eV_per_atom": -0.81, "energy_above_hull_meV_per_atom": 0, "cohesive_energy_eV_per_atom": 3.99, "band_gap_eV": 0.0, "states_at_fermi_level_per_eV_per_atom": 0.36, "unenhanced_sommerfeld_coefficient_mJ_per_K2_per_mol_of_atoms": 0.85, "density_g_per_cm3": 6.74, "volume_Å3_per_atom": 19.57, "magnetic_order": "none", "dimensions_of_bonding": 3, "is_polar": false, "nearest_neighbours_Å": {"Pd–Zn": 2.67, "Zn–Ge": 2.72, "Y–Pd": 2.88}, "neighbours": {"Y": "1 Pd at 2.88 Å, 4 Ge at 2.97 Å, 6 Zn (2 at 3.22 and 4 at 3.27 Å) and 4 Y at 3.62 Å", "Pd": "6 Zn at 2.67 Å and 3 Y at 2.88 Å", "Zn": "2 Pd at 2.67 Å, 2 Ge at 2.72 Å, 2 Zn at 2.83 Å and 6 Y (2 at 3.22 and 4 at 3.27 Å)", "Ge": "3 Zn at 2.72 Å and 6 Y at 2.97 Å"}, "lowest_mixture_of_other_formulas": [{"formula": "YPd2Zn3", "space_group": "P6/mmm", "share_of_atoms": 0.333, "formation_energy_eV_per_atom": -0.668, "structure_is_by_analogy": true}, {"formula": "Y4Ge3", "space_group": "I-43d", "share_of_atoms": 0.278, "formation_energy_eV_per_atom": -1.013, "structure_is_by_analogy": true}, {"formula": "YZnGe", "space_group": "P6_3/mmc", "share_of_atoms": 0.262, "formation_energy_eV_per_atom": -0.776, "structure_is_from": "the Materials Project"}, {"formula": "Y2Zn5Ge", "space_group": "Cmcm", "share_of_atoms": 0.127, "formation_energy_eV_per_atom": -0.537, "structure_is_from": "Alexandria"}], "energy_above_that_mixture_meV_per_atom": -35}, "notes_on_the_results": {"notes": ["The formation energy is relative to hcp Y (ferromagnetic in r²SCAN, unlike the real metal; the moments lower that metal by about 40 meV per Y atom), fcc Pd (ferromagnetic in r²SCAN, unlike the real metal; the moments lower that metal by about 10 meV per Pd atom), hcp Zn and diamond Ge.", "The relaxed crystal is itself among the listed phases, one built by analogy with a form of Y₃PdAl₃Ge₂.", "No lower state came from starting with parallel spins."]}, "run_times": {"relaxation_and_ground_state": ["The learned potential PET-MAD, first guess at the structure, which DFT may not use (9 atoms): 13 s on 4 vCPUs (AMD EPYC).", "r²SCAN single point, 5 runs (9 atoms): from 9 s (225 k-points, light settings) to 19 s (588 k-points) on 4 vCPUs, summing to 79 s.", "r²SCAN relaxation (9 atoms, 324 k-points, 5 steps): 27 s on 4 vCPUs (AMD EPYC).", "r²SCAN single point with band energies (9 atoms, 360 k-points, bands at 134 k-points): 14 s on 16 vCPUs (AMD EPYC).", "Together these used 12 vCPU-minutes."]}}